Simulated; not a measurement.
{"formula": "MnGaSe3", "space_group": "Pnma", "property": "surface energy and work function", "of": {"face": "(1 0 0)", "termination": "Se (out of GaSe), with Ga (out of GaSe) at 0.38 Å and Mn at 1.75 Å beneath it as cut"}, "method": {"name": "r²SCAN on a slab", "program": "dft"}, "notes": ["The cut isn't flat, but goes round some atoms.", "The cut breaks 4.2 Ga–Se (2.41 Å) bonds per nm², for the two new faces together.", "The slab is bare and stoichiometric. A learned potential (PET-OMat) chose its cut and starting positions, from which r²SCAN relaxed it.", "The remaining notes are on the crystal's structure and ground state.", "Without a U, r²SCAN can turn an insulating sulfide or selenide with moments into a metal, as r²SCAN did GaV₄S₈ in our tests, though most such metals had no gap in HSE06 either.", "r²SCAN can give a metal moments that are too large, or that the real one lacks, and can choose the wrong order."], "caution": "Some of these results are doubtful; see the notes after them.", "values": {"surface_energy_J_per_m2": null, "work_function_eV": null}, "structure": {"cell": {"a": 10.277, "b": 3.768, "c": 12.683}, "sites": [["Mn", "4c", 0.0983, 0.25, 0.1166], ["Ga", "4c", 0.2687, 0.25, 0.7976], ["Se", "4c", 0.0766, 0.25, 0.9063], ["Se", "4c", 0.0875, 0.25, 0.3247], ["Se", "4c", 0.2318, 0.25, 0.6102]], "relaxed_in": "r²SCAN", "starting_structure": "a calculated one from the Alexandria database", "slab": {"atoms": 40, "thickness_A": 20.6, "surface_cell": {"a": 3.77, "b": 12.68, "gamma": 90.0}}}, "ground_state": {"method": "r²SCAN", "program": "dft", "energy_above_hull_meV_per_atom": 32, "magnetic_order": "ferromagnetic", "kind_of_order_is_decided_in_this_method": false}, "notes_on_the_results": {"notes": ["More than 3.5 Å below the face, neighbouring atoms move 0.6 Å against each other as the slab relaxes, so it may no longer be a piece of this crystal. So its figures are unreliable, and none is given as a value.", "The remaining notes are on the crystal's structure and ground state.", "Started from a learned potential's guess instead, DFT relaxes the crystal into another form, with space group Pnma and 25.40 Å³ per atom, which is 4 meV per atom lower."], "on_the_method": {"known_error": "None applies, since it gives no value."}}, "run_times": {"this_property": ["The learned potential PET-OMat, first guess at the structure, which DFT may not use (20 atoms): 9 s on 4 vCPUs (AMD EPYC).", "The learned potential PET-OMat, screening and relaxations of candidate slabs, 3 runs (at most 96 atoms): from 62 s (1 face) to 4.2 min (13 faces) on 16 vCPUs, summing to 7.2 min.", "r²SCAN relaxation in a fixed cell, 5 runs (spin-polarised, cell with vacuum): from 69 s (40 atoms, 30 k-points, 7 steps) to 3.0 min (40 atoms, 20 k-points, 8 steps) on 16 vCPUs, summing to 11 min.", "r²SCAN single point, 8 runs (spin-polarised): from 41 s (20 atoms, 525 k-points) to 2.6 min (40 atoms, 75 k-points, cell with vacuum) on 16 vCPUs, summing to 12 min.", "Together these used 8.2 vCPU-hours.", "These runs were for 5 cuts of its faces together."]}}